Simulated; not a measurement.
{"formula": "CH10AlFN2O6P2", "space_group": "Cmcm", "property": "point defect", "of": {"defect": "C vacancy"}, "method": {"name": "r²SCAN+rVV10 supercell at one k-point, searched from several starting structures in PBEsol, corrected for its size, and set against HSE06's band edges", "program": "VASP 6.6.1, with our DFT code for the band edges and the permittivity, and pydefect 0.10.1 for the correction", "known_error": "Seven anion vacancies' levels were 0.6 eV from measured ones on average; formation energies were 0.5 eV off for Schottky and Frenkel pairs, nearly all in halides, and a like calculation of neutral oxygen vacancies was 0.8 eV off."}, "notes": ["Charges from +4 to −2 were calculated, in a supercell of 92 atoms whose images lie 9.1 Å apart. There, at one mean-value k-point, away from Γ, VASP relaxed 19 defect structures with PBEsol, and then, with r²SCAN+rVV10, the best at each charge that the defect held. A relaxation stops, often at its first step in the second functional, once it is predicted to gain under 4 meV more in the first or 8 meV in the second, and that gain is counted. One that runs out of steps may have up to 50 meV left. The size correction (after Kumagai and Oba) uses a static permittivity of 4.6 to 5.6 by axis.", "The remaining notes are on the crystal's structure and ground state.", "The gap in r²SCAN+rVV10 is typically 20 to 30% too narrow, by our tests."], "caution": "Some of these results are doubtful; see the notes after them.", "structure": {"cell": {"a": 16.613, "b": 7.374, "c": 7}, "sites": [["N", "8g", 0.1782, 0.238, 0.25], ["H", "8f", 0, 0.5167, 0.6261], ["H", "8g", 0.1764, 0.3792, 0.25], ["H", "8g", 0.2373, 0.1919, 0.25], ["H", "16h", 0.1477, 0.1944, 0.1301], ["Al", "4a", 0, 0, 0], ["C", "4c", 0, 0.5726, 0.25], ["P", "8g", 0.0885, 0.7166, 0.25], ["O", "8g", 0.1652, 0.6086, 0.25], ["O", "16h", 0.0807, 0.1639, 0.5701], ["F", "4c", 0, 0.0935, 0.25]], "relaxed_in": "r²SCAN+rVV10", "starting_structure": "a measured one from the Crystallography Open Database"}, "values": {"host_band_gap_eV": 7.34, "stable_charges": [2, 0, -2], "further_charges_may_be_stable": true, "transition_levels": [{"charges": "+2/0", "above_valence_band_eV": 1.51, "below_conduction_band_eV": 5.83}, {"charges": "0/-2", "above_valence_band_eV": 5.89, "below_conduction_band_eV": 1.45}], "formation_energy_with_fermi_level_at_valence_band_top_eV": {"+2": -0.86, "+1": 0.84, "0": 2.16, "-1": 8.07, "-2": 13.94}, "formation_energy_with_fermi_level_in_mid_gap_eV": 2.16, "growth_for_these_energies": {"chemical_potentials_from_elements_at_0_K_eV": {"C": 0.0}, "in_equilibrium_with": ["elemental C", "N₂ gas at 1000 K and 1 bar", "solid AlF₃ from the Materials Project", "solid AlP₃O₉ from the Materials Project"]}, "capture_of_a_carrier": {"charge_before": 2, "captures": "electron", "zero_phonon_line_eV": 5.64, "relaxation_energy_eV": 2.58, "mean_phonon_energy_meV": 52, "huang_rhys_factor": 49.7, "classical_barrier_to_nonradiative_capture_eV": 0.91, "emission_peak_if_radiative_eV": 3.06, "emission_width_at_300_K_eV": 0.99}}, "ground_state": {"method": "r²SCAN+rVV10", "program": "our DFT code", "energy_above_hull_meV_per_atom": 0, "magnetic_order": "none"}, "notes_on_the_results": {"notes": ["Aligned by the mean electrostatic potential, HSE06's valence-band top lies 0.71 eV below r²SCAN+rVV10's, and its conduction-band bottom 0.45 eV above r²SCAN+rVV10's, whose gap is 6.17 eV with the supercell's settings. Unless it is said below, a deep level stays put while those edges move, so its depth changes by that edge's shift.", "The level (+2/0) takes more than one electron at once (negative U), and there the charge +1 lies 0.19 eV higher. The level (0/−2) takes more than one electron at once, but there the charge −1 lies 0.03 eV higher, so near that a negative U isn't shown.", "At a charge of +2, its 2 nearest H (at first 1.09 Å away) move about 0.35 Å inwards. At a charge of 0, one H atom nearby moves 1.1 Å, and then has 1 H at 0.74 Å, while one other H atom moves 1.1 Å. At a charge of −2, one H atom nearby moves 1.2 Å, and then has 1 H at 0.76 Å, while one other H atom moves 1.1 Å.", "By these energies the crystal can't form from F₂, H₂, N₂ and O₂ at 1000 K and 1 bar (−1.09 eV for F, −0.71 eV for H, −1.03 eV for N and −1.10 eV for O), so the growth that needs the least of those gases is taken, whether or not it is the best.", "At a charge of +2 the defect can capture an electron from the conduction-band bottom, which frees 5.64 eV. The atoms then move, by 5.3 amu^½ Å in mass-weighted distance, and give 2.58 eV to phonons, so the emission peaks at 3.06 eV. Of that relaxation, 0.50 eV is the correction for the cell's size, mostly for the ions' polarisation beyond it. The motion and its forces are only those within the cell. By the forces that set off that motion, the phonons' mean energy is 52 meV, and so the Huang–Rhys factor is 50. That makes the band 0.86 eV wide at half its height in the cold, and 0.99 eV at 300 K. The two states' parabolas cross 0.91 eV up, which is the classical barrier to capture without light. Any error in HSE06's gap passes into these energies. This capture is at the level (+2/+1), 1.70 eV above the valence-band top and 5.64 eV below the conduction-band bottom. That isn't among the levels above, since the state at a charge of +1 misses being stable by 0.19 eV where it comes nearest. In that state, with one unpaired electron and 92% of the atoms' spin on two P and six O, one H atom nearby moves 1.1 Å, and then has 1 H at 0.75 Å, while one other H atom moves 0.8 Å. Stiff modes rule the phonons' mean energy, so the Huang–Rhys factor is a lower bound. The electron is taken from its band's edge, though by this method it first traps itself in this crystal, by 0.49 eV, which would lower the zero-phonon line by as much. In our tests in GaN, this method's emission peaks were 0.15 to 0.9 eV too low.", "With the Fermi level less than 0.43 eV above the valence-band top, or less than 0.37 eV below the conduction-band bottom, its energy is below zero, so it would form until it had pushed the Fermi level back.", "The size correction reaches 1.6 eV, so the energy at a charge of +2 and −2 is less sure. Only the nearest neighbours are listed, so longer bonds may be left out. HSE06 often makes so wide a gap too narrow, by a few tenths of an eV or, in the widest, by over 2 eV, so levels may lie further from one edge or both than is given, and one just inside the true gap may be missed. The edges' error also passes into the formation energies of charged states, and of those with a shallow or localised carrier."]}, "run_times": {"this_property": ["Our DFT code, r²SCAN single point (46 atoms, 24 k-points): 11 s on 4 vCPUs (AMD EPYC).", "Our DFT code, r²SCAN single point (46 atoms, 90 k-points): 11 s on 16 vCPUs (AMD EPYC).", "Our DFT code, r²SCAN single point with band energies, 2 runs (46 atoms, 24 k-points): 8 s (bands at 18 k-points) and 11 s (bands at 33 k-points) on 16 vCPUs (AMD EPYC).", "Our DFT code, HSE06 single point with band energies (46 atoms, 3×3×3 k-mesh, bands at 2 k-points): 2.1 min on 16 vCPUs (AMD EPYC).", "Our DFT code, r²SCAN single point with band energies (46 atoms, 48 k-points, bands at 4 k-points): 8 s on 16 vCPUs (AMD EPYC).", "Our DFT code, r²SCAN DFPT Γ-point phonons, permittivity and Born charges with their ground state (46 atoms, 24 k-points, further k-points of its own for the field's response): 65 s on 16 vCPUs (AMD EPYC).", "pydefect, finite-size charge corrections, 26 runs: 2 to 4 s each on 4 vCPUs, summing to 68 s.", "Its runs, timed or not, include those on the perfect crystal, and any on an element, but not those behind its hull of competing phases."]}}